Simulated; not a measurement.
{"formula": "SrGa3Cr9O19", "space_group": "P6_3/mmc", "property": "effective masses", "method": {"name": "r²SCAN+U without spin–orbit coupling or phonons, as the bare bands' conductivity masses, averaged over each edge's carriers at 300 K", "program": "The DFT code and BoltzTraP2 26.3.1"}, "notes": ["A carrier's mass is the harmonic mean over directions.", "The distance to the next band is the least at one k-point, among the states within 0.1 eV of the edge.", "The masses are averaged over magnetic domains.", "The moments are held in their order, which a real crystal may have lost at 300 K. Another order, even of nearly the same energy, can halve or double a heavy mass.", "Values are capped at 50 mₑ. A heavier mass is only rough, and the interpolation's noise can make it far too light.", "These masses can depend strongly on the U, and with the same U two codes differed by a quarter in one of our tests. Real carriers in such a crystal may hop as small polarons, which are left out.", "The remaining notes are on the crystal's structure and ground state.", "In our tests on oxides, the gap in r²SCAN with a U missed measured ones by 0.5 eV on average, and was about as often too wide as too narrow.", "r²SCAN+U can choose the wrong magnetic order, or give one to a crystal that really has none."], "caution": "Some of these results are doubtful; see the notes after them.", "structure": {"cell": {"a": 5.807, "c": 22.65}, "sites": [["Sr", "2c", "1/3", "2/3", 0.25], ["Ga", "2b", 0, 0, 0.25], ["Ga", "4f", "1/3", "2/3", 0.5277], ["Cr", "2a", 0, 0, 0], ["Cr", "4f", "1/3", "2/3", 0.6922], ["Cr", "12k", 0.1681, 0.3362, 0.1078], ["O", "4e", 0, 0, 0.1524], ["O", "4f", "1/3", "2/3", 0.0553], ["O", "6h", 0.8182, 0.6364, 0.25], ["O", "12k", 0.1571, 0.3142, 0.5527], ["O", "12k", 0.4937, 0.9874, 0.1513]], "relaxed_in": "r²SCAN+U (U = 1 eV on Cr)", "starting_structure": "a calculated one from the Materials Project"}, "values": {"electron_mass_mₑ": 2.4, "electron_masses_by_direction_mₑ": {"in the ab plane": 1.6, "along c": "over 50"}, "electron_density_of_states_mass_mₑ": 3.0, "effective_density_of_conduction_states_at_300_K_per_cm3": 1.3e+20, "distance_to_the_next_conduction_band_of_its_spin_eV": 0.0, "hole_mass_mₑ": 37, "hole_masses_by_direction_mₑ": {"in the ab plane": 25, "along c": "over 50"}, "hole_density_of_states_mass_mₑ": 18, "effective_density_of_valence_states_at_300_K_per_cm3": 2e+21, "distance_to_the_next_valence_band_of_its_spin_eV": 0.0}, "ground_state": {"method": "r²SCAN+U", "program": "dft", "energy_above_hull_meV_per_atom": 0, "magnetic_order": "antiferromagnetic"}, "notes_on_the_results": {"notes": ["Electrons: 1.62 mₑ in the ab plane and 880 along c, with a harmonic mean of 2.43. Their density-of-states mass, with all bands and valleys, is 3.04 mₑ. Two bands of one spin meet at the edge, to within 5 meV.", "Holes: 25.1 mₑ in the ab plane and 2500 along c, with a harmonic mean of 37.5. Their density-of-states mass, with all bands and valleys, is 18.2 mₑ. Two bands of one spin meet at the edge, to within 5 meV.", "The magnetic cell is twice as large as the crystal's primitive cell. That folds the bands, so the next band can be the same one, brought from another wavevector.", "The remaining notes are on the crystal's structure and ground state.", "The crystal's relaxation began in space group P6_3mc with 64 atoms in the primitive cell, and ended within 0.03 Å of the higher symmetry of space group P6_3/mmc.", "In its magnetic order, a distortion shifts atoms by up to 0.02 Å, which is averaged out in the structure that is given."], "on_the_method": {"known_error": "We have no test on magnets or on bands as narrow as its holes', whose masses depend strongly on the functional and the U, and whose real carriers often hop as small polarons."}}, "run_times": {"this_property": ["r²SCAN+U single point with band energies, 9 runs (128 atoms, 30 k-points, spin-polarised): from 11 min (bands at 18 k-points) to 54 min (bands at 108 k-points) on 16 vCPUs (Intel Xeon), summing to 4.4 h.", "BoltzTraP2, band interpolation and Boltzmann transport (128 atoms, 40 bands, 170 irreducible k-points): 3 s on 4 vCPUs (AMD EPYC).", "Together these used 70 vCPU-hours."]}}